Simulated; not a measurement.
{"formula": "Rb2KPaSe4", "space_group": "P2/m", "property": "band gap", "method": {"name": "HSE06, without phonons or spin–orbit coupling, but for the values that name the coupling", "program": "dft", "known_error": "In our three tests on gaps that end in an empty f level, HSE06 without spin–orbit coupling lay 0 to 1.1 eV above the measured optical gap."}, "notes": ["The change that spin–orbit coupling makes to the gap is from HSE06 made self-consistent with it.", "Coordinates of k are in the reciprocal axes of the conventional cell.", "The remaining notes are on the crystal's structure and ground state.", "Few compounds of Pa have been made, so a missing competing phase is likelier than usual."], "structure": {"cell": {"a": 7.877, "b": 4.364, "c": 8.149, "beta": 107.56}, "sites": [["Rb", "1a", 0, 0, 0], ["Rb", "1e", 0.5, 0.5, 0], ["K", "1f", 0, 0.5, 0.5], ["Pa", "1g", 0.5, 0, 0.5], ["Se", "2m", 0.286, 0, 0.7016], ["Se", "2n", 0.2985, 0.5, 0.3043]], "relaxed_in": "r²SCAN+rVV10", "starting_structure": "a calculated one from the Alexandria database"}, "values": {"band_gap_eV": 2.23, "gap_type": "indirect", "valence_top_at": "zone-boundary point k = (0.5, 0, −0.5)", "conduction_bottom_at": "zone-boundary point k = (0.5, 0.5, 0)", "least_direct_gap_eV": 2.49, "least_direct_gap_at": "zone-boundary point k = (0.5, 0, −0.5)", "band_gap_with_spin_orbit_eV": 2.0, "least_direct_gap_with_spin_orbit_eV": 2.29}, "ground_state": {"method": "r²SCAN+rVV10", "program": "dft", "energy_above_hull_meV_per_atom": 27, "band_gap_eV": 1.38, "band_gap_with_spin_orbit_eV": 1.12, "magnetic_order": "none"}, "run_times": {"this_property": ["HSE06 single point with band energies, 2 runs (8 atoms): 36 s (18 k-points, bands at 2 k-points) and 81 s (54 k-points, bands at 7 k-points) on 16 vCPUs.", "HSE06+SOC single point with band energies (8 atoms, 18 k-points, bands at 2 k-points): 6.8 min on 16 vCPUs (Intel Xeon).", "Together these used 2.3 vCPU-hours."]}}